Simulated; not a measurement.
{"formula": "HfZrPt6", "space_group": "P6_3/mmc", "property": "electric field gradients and quadrupole couplings", "method": {"name": "r²SCAN", "program": "dft", "known_error": "In our tests on 74 crystals, 83 quadrupole couplings of various elements lay typically 10% from the measured ones, and within 25% four times in five, though small ones can be far off."}, "notes": ["The gradients are for atoms at rest. Vzz is the tensor's principal value of largest size. A coupling is the size of eQVzz/h, for the isotope's tabulated quadrupole moment Q (Stone, IAEA, INDC(NDS)-0833, 2021). A site's number counts its element's sites in the structure's order.", "Spin–orbit coupling is left out, which can move the gradients at and beside Hf and Pt. In our tests it moved some heavy elements' by next to nothing, and Bi's in Bi₂Se₃ by over half."], "caution": "Some of these results are doubtful; see the notes after them.", "values": {"sites": {"Hf": {"Vzz_1e21_V_per_m2": -5.48, "asymmetry": 0.0, "Vzz_axis": "along c", "isotope": "177Hf", "quadrupole_coupling_size_MHz": 446, "highest_NQR_line_MHz": 95.6}, "Zr": {"Vzz_1e21_V_per_m2": null}, "Pt1": {"Vzz_1e21_V_per_m2": null}, "Pt2": {"Vzz_1e21_V_per_m2": null}}}, "structure": {"cell": {"a": 5.677, "c": 9.276}, "sites": [["Hf", "2a", 0, 0, 0], ["Zr", "2c", "1/3", "2/3", 0.25], ["Pt", "6g", 0.5, 0, 0], ["Pt", "6h", 0.8303, 0.6606, 0.25]], "relaxed_in": "r²SCAN", "starting_structure": "a calculated one, made by putting other elements into a structure from the Materials Project or the Crystallography Open Database and relaxing it with the learned potential PET-OMat"}, "ground_state": {"method": "r²SCAN", "program": "dft", "energy_above_hull_meV_per_atom": 3, "magnetic_order": "none"}, "notes_on_the_results": {"notes": ["In 10²¹ V/m², Vzz comes out as +0.01 (asymmetry 0.00) at Zr. That isn't given as a value, since it changes much with the k-points.", "In 10²¹ V/m², Vzz comes out as −12.4 (asymmetry 0.02) at Pt1 and +10.3 (asymmetry 0.39) at Pt2. That isn't given as a value, since this run lacks the harder PAW data that we use for that element."]}, "run_times": {"this_property": ["r²SCAN single point with electric field gradients (16 atoms, 847 k-points): 22 s on 16 vCPUs (Intel Xeon).", "r²SCAN single point with electric field gradients (16 atoms, 486 k-points): 79 s on 4 vCPUs (Intel Xeon).", "Together these used 11 vCPU-minutes."]}}